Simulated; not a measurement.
{"formula": "Li5Ni3Sn2O10", "space_group": "P-1", "property": "orbital make-up of the electronic states", "method": {"name": "r²SCAN+U (U = 2.4 eV on Ni), with Löwdin's projections of the states", "program": "our DFT code", "known_error": "In our tests on eleven compounds of Cr to Ni, VASP's U, which acts on other orbitals than our DFT code's, gave the d states 1 to 9 points more of the valence edge, in one made the lowest empty state another band's, and moved the d states' centre up by up to 0.4 eV and the anion's p down by up to 0.6 in the five where those were compared, while another choice of orbitals often changes a share by 10 to 60% of itself."}, "notes": ["Our DFT code projects the states on free atoms' orbitals, made orthogonal by Löwdin's method, and our own script averages over energy, so counts and shares are approximate.", "A shell's centre is the mean energy of the middle 80% of its filled states, over all its element's atoms, and its marks are the means around their 10% and 90% points. Its count includes its share of the bonds, so a formally empty shell has one too.", "What a shell has below the lowest energy that is counted, as in the 2s bands of N, O and F, is left out, so its count can be short.", "Energies are from the valence-band top, and states are counted down to −12 eV, or −17 for Sn 5s. A shell may have gaps between its marks, so its centre is a mean and needn't be a level. Weight in a distant band can pull a mark far out, and the centre too.", "The U lowers the filled states of the shell that it acts on and raises the empty ones, so these figures depend on its size.", "The shares of the highest filled and the lowest empty state are means over any states that are degenerate with them. Those within 0.3 eV can differ, since a flatter band nearby can outweigh that state.", "The rest of the states lies in shells that aren't named, such as most elements' outer s, or in no orbital, as between the atoms. Most metals' empty p shells aren't projected on, so their neighbours' counts and shares take in part of that weight.", "These states are calculated without spin–orbit coupling, which would split Sn 5p.", "The remaining notes are on the crystal's structure and ground state.", "In our tests on oxides of divalent Mn or Ni, the gap in r²SCAN with a U was mostly too narrow, by up to 1.8 eV.", "r²SCAN+U can choose the wrong magnetic order, or give one to a crystal that really has none."], "caution": "The crystal's structure or ground state is in some doubt; see the notes after the results.", "values": {"filled_shells": {"Ni 3d": {"electrons_per_atom": 8.2, "centre_eV": -3.03, "lower_mark_eV": -5.4, "upper_mark_eV": -1.1}, "Sn 5s": {"electrons_per_atom": 0.6, "centre_eV": -6.71, "lower_mark_eV": -7.4, "upper_mark_eV": -4.2}, "Sn 5p": {"electrons_per_atom": 0.9, "centre_eV": -4.43, "lower_mark_eV": -5.6, "upper_mark_eV": -2.3}, "O 2p": {"electrons_per_atom": 5.2, "centre_eV": -2.83, "lower_mark_eV": -5.6, "upper_mark_eV": -0.9}}, "shares_within_0.3_eV_of_the_valence_band_top_percent": {"O 2p": 73, "Ni 3d": 24, "the rest": 2}, "shares_within_0.3_eV_of_the_conduction_band_bottom_percent": {"O 2p": 65, "Ni 3d": 31, "Sn 5p": 1, "the rest": 3}, "shares_of_the_highest_filled_state_percent": {"O 2p": 75, "Ni 3d": 22, "Sn 5p": 1, "the rest": 2}, "shares_of_the_lowest_empty_state_percent": {"O 2p": 62, "Ni 3d": 33, "Sn 5p": 1, "the rest": 4}, "other_spins_edge_below_the_valence_band_top_eV": 0.62, "other_spins_edge_above_the_conduction_band_bottom_eV": 2.18, "top_and_bottom_have_opposite_spins": false}, "structure": {"cell": {"a": 5.149, "b": 5.156, "c": 7.907, "alpha": 108.06, "beta": 101.22, "gamma": 100.85}, "sites": [["Li", "1a", 0, 0, 0], ["Li", "2i", 0.0812, 0.2046, 0.703], ["Li", "2i", 0.2723, 0.5827, 0.0972], ["Ni", "1f", 0.5, 0, 0.5], ["Ni", "2i", 0.2005, 0.3968, 0.4001], ["Sn", "2i", 0.3949, 0.7921, 0.8011], ["O", "2i", 0.0428, 0.6039, 0.8377], ["O", "2i", 0.1713, 0.801, 0.5523], ["O", "2i", 0.2795, 0.0147, 0.2768], ["O", "2i", 0.3576, 0.1866, 0.955], ["O", "2i", 0.4471, 0.4088, 0.6451]], "relaxed_in": "r²SCAN+U (U = 2.4 eV on Ni)", "starting_structure": "a calculated one from the Alexandria database"}, "ground_state": {"method": "r²SCAN+U", "program": "our DFT code", "energy_above_hull_meV_per_atom": 20, "magnetic_order": "ferromagnetic", "kind_of_order_is_decided_in_this_method": false}, "notes_on_the_results": {"notes": ["The remaining notes are on the crystal's structure and ground state.", "The magnetic order is undecided, since the lowest states are too close to rank with confidence.", "The gap depends on the order: in r²SCAN+U and on the same k-points, another state, with opposed spins and no net moment, has a gap that is 0.10 eV wider.", "The electrons with a U may settle in several states, and this is the lowest that a search found in this cell."]}, "run_times": {"this_property": ["Our DFT code, r²SCAN+U single point with density of states (20 atoms, 144 k-points, 1,152-point k-mesh for the density of states, spin-polarised): 2.8 min on 16 vCPUs (Intel Xeon)."]}}